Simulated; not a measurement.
{"formula": "Au4Ga3Sn", "space_group": "Pmm2", "property": "electric field gradients and quadrupole couplings", "method": {"name": "r²SCAN", "program": "our DFT code", "known_error": "These runs use's own PAW data, which differ from the ground state's."}, "notes": ["The gradients are for atoms at rest. Vzz is the tensor's principal value of largest size. A coupling is the size of eQVzz/h, for the isotope's tabulated quadrupole moment Q (Stone, IAEA, INDC(NDS)-0833, 2021). A site's number counts its element's sites in the structure's order.", "Spin–orbit coupling is left out, which can move the gradients at and beside Au and Sn. In our tests it moved some heavy elements' by next to nothing, and Bi's in Bi₂Se₃ by over half."], "caution": "Some of these results are doubtful; see the notes after them.", "values": {"sites": {"Au1": {"Vzz_1e21_V_per_m2": 8.03, "asymmetry": 0.57, "Vzz_axis": "along a", "isotope": "197Au", "quadrupole_coupling_size_MHz": 106, "highest_NQR_line_MHz": 55.9}, "Au2": {"Vzz_1e21_V_per_m2": -8.65, "asymmetry": 0.91, "Vzz_axis": "along b", "isotope": "197Au", "quadrupole_coupling_size_MHz": 114, "highest_NQR_line_MHz": 64.6}, "Au3": {"Vzz_1e21_V_per_m2": 10.8, "asymmetry": 0.45, "Vzz_axis": "along a", "isotope": "197Au", "quadrupole_coupling_size_MHz": 143, "highest_NQR_line_MHz": 73.7}, "Au4": {"Vzz_1e21_V_per_m2": 11.3, "asymmetry": 0.14, "Vzz_axis": "along a", "isotope": "197Au", "quadrupole_coupling_size_MHz": 149, "highest_NQR_line_MHz": 74.9}, "Ga1": {"Vzz_1e21_V_per_m2": 4.14, "asymmetry": 0.74, "isotope": "69Ga", "quadrupole_coupling_size_MHz": 17.1, "highest_NQR_line_MHz": 9.3}, "Ga2": {"Vzz_1e21_V_per_m2": -1.76, "asymmetry": 0.83, "isotope": "69Ga", "quadrupole_coupling_size_MHz": 7.29, "highest_NQR_line_MHz": 4.04}, "Ga3": {"Vzz_1e21_V_per_m2": -1.93, "asymmetry": 0.61, "isotope": "69Ga", "quadrupole_coupling_size_MHz": 8.0, "highest_NQR_line_MHz": 4.24}, "Sn": {"Vzz_1e21_V_per_m2": -6.52, "asymmetry": 0.31}}}, "structure": {"cell": {"a": 3.563, "b": 4.031, "c": 10.577}, "sites": [["Au", "1a", 0, 0, 0], ["Au", "1b", 0, 0.5, 0.1999], ["Au", "1c", 0.5, 0, 0.4852], ["Au", "1d", 0.5, 0.5, 0.6767], ["Ga", "1a", 0, 0, 0.7276], ["Ga", "1b", 0, 0.5, 0.4454], ["Ga", "1c", 0.5, 0, 0.2398], ["Sn", "1d", 0.5, 0.5, 0.9343]], "relaxed_in": "r²SCAN", "starting_structure": "a guess, made by putting other elements into another crystal's structure, and relaxing or resizing it with learned potentials"}, "ground_state": {"method": "r²SCAN", "program": "our DFT code", "energy_above_hull_meV_per_atom": 78, "magnetic_order": "none"}, "repeats": [{"of": "a calculation of field gradients", "report": ["Electric field gradients at Au, by VASP in r²SCAN, for the crystal at rest. Vzz is the tensor's principal value of largest size, in 10²¹ V/m², and η its asymmetry. C_Q is the size of eQVzz/h, for ¹⁹⁷Au, which has spin 3/2 and Q = +547 mb. Every atom is held where it was in our DFT code's calculation of the field gradients.", "Au1: Vzz = +8.94 along a and η = 0.87, so ¹⁹⁷Au has C_Q = 118 MHz and its NQR line at 66.1 MHz.", "Au2: Vzz = −9.79 along b and η = 0.94, so ¹⁹⁷Au has C_Q = 129 MHz and its NQR line at 73.7 MHz.", "Au3: Vzz = +12.1 along a and η = 0.49, so ¹⁹⁷Au has C_Q = 160 MHz and its NQR line at 83.4 MHz.", "Au4: Vzz = +13.2 along a and η = 0.18, so ¹⁹⁷Au has C_Q = 174 MHz and its NQR line at 87.6 MHz.", "Of these sites Au4 counts, since its gradient is the largest.", "Vzz at other sites: Ga1 +3.76, Ga2 −1.54 (with η = 0.89, so of unsure sign), Ga3 −1.69, Sn −5.83.", "Spin–orbit coupling is left out, which can move the gradients at and beside Au and Sn.", "The number of sites follows from the structure, which the repeat holds, so it isn't checked.", "In our repeats of about 150 crystals, VASP's gradients of over 10²¹ V/m² at Os to Hg differed in size from those of our DFT code by a median 19%, and were the larger four times in five."]}], "notes_on_the_results": {"notes": ["By Löwdin's projections in our DFT code, Au2's d orbitals hold 9.60 electrons, and dxy + dx²−y² − (dxz + dyz)/2 − dz² is +0.02, with z along the axis of Vzz; Au3's d orbitals hold 9.59 electrons, and dxy + dx²−y² − (dxz + dyz)/2 − dz² is −0.02, with z along the axis of Vzz; Au4's d orbitals hold 9.59 electrons, and dxy + dx²−y² − (dxz + dyz)/2 − dz² is −0.02, with z along the axis of Vzz. These counts move charge from anions to cations, so they compare only between sites with like neighbours, and to about 0.03 electron. A positive imbalance makes Vzz more positive, but uneven p orbitals, which aren't counted, often outweigh it.", "The gradient at Au1, Au2, Au3 and Au4 is less sure than the known error says. Those of linear gold(I) were 11 to 38% too small, and those of square-planar gold(III) up to 1.9 mm/s off, most of all where the measured one is near zero.", "At Ga1, Ga2, Ga3 and Sn, a coarser mesh of k-points may change the gradient by up to a quarter, or by 0.04 × 10²¹ V/m² where it is small.", "Where the asymmetry is near 1, Vzz's sign and axis say little.", "The remaining notes are on the crystal's structure and ground state.", "The crystal's relaxation moved far from the starting structure."]}, "run_times": {"this_property": ["Our DFT code, r²SCAN single point with electric field gradients (8 atoms, 2,550 k-points): 5.1 min on 4 vCPUs (Intel Xeon).", "Our DFT code, r²SCAN single point with electric field gradients on a coarser k-mesh as a check (8 atoms, 1,152 k-points): 1.7 min on 4 vCPUs (Intel Xeon).", "Our DFT code, r²SCAN single point (8 atoms, 540 k-points): 62 s on 4 vCPUs (AMD EPYC).", "Together these used 31 vCPU-minutes."]}}